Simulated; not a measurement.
{"formula": "Fr2AgAlI6", "space_group": "Fm-3m", "property": "refractive index and optical absorption", "method": {"name": "r²SCAN with spin–orbit coupling, by independent particles, with the shift that would give HSE06's gap without the coupling, and without excitons, local fields or phonons", "program": "dft", "known_error": "In our tests it missed 15 measured gaps of compounds of Tl, Pb or Bi by 0.4 eV on average, mostly too low, and eight refractive indices were 4% too high."}, "notes": ["Each transition is smeared by 0.1 eV, which limits how well an onset is placed.", "The onsets share the error of HSE06's gap. In our tests on 80 compounds of Cu or Ag, HSE06 missed the measured gap by 0.35 eV on average, and was usually too narrow.", "The remaining notes are on the crystal's structure and ground state.", "Nearly all the compounds of Fr from which the hull is built are copies of like elements' compounds, so a missing competing phase is likelier than usual.", "The ground state's two gaps alone don't show whether spin–orbit coupling has inverted the bands.", "r²SCAN+rVV10 puts Cu's and Ag's filled d levels too high, so such a compound's gap is typically 1 to 2 eV too narrow, and can close.", "With spin–orbit coupling a gap in r²SCAN+rVV10 is usually too narrow, unless the bands are inverted, so it needn't be nearer the real one than the gap without."], "caution": "Some of these results are doubtful; see the notes after them.", "values": {"refractive_index_at_long_wavelengths": 2.29, "electronic_permittivity": 5.24, "refractive_index_at_589_nm": 2.29, "abbe_number": null, "onset_of_direct_absorption_at_1_per_μm_eV": 0.91, "onset_above_band_gap_eV": 0.36, "onset_of_direct_absorption_at_10_per_μm_eV": 3.79, "direct_absorption_at_589_nm_per_μm": 4.0, "efficiency_of_an_ideal_solar_cell_0.5_μm_thick_by_direct_absorption_percent": 12.8}, "structure": {"cell": {"a": 11.581}, "sites": [["Fr", "8c", 0.25, 0.25, 0.25], ["Ag", "4a", 0, 0, 0], ["Al", "4b", 0.5, 0.5, 0.5], ["I", "24e", 0.2597, 0, 0]], "relaxed_in": "r²SCAN+rVV10", "starting_structure": "a guess, made by putting other elements into a known structure and scaling its cell"}, "ground_state": {"method": "r²SCAN+rVV10", "program": "dft", "energy_above_hull_meV_per_atom": 68, "magnetic_order": "none"}, "notes_on_the_results": {"notes": ["Every transition is moved up by 0.39 eV, which without the coupling would make the least direct gap 0.82 eV, as in HSE06. The coupling narrows r²SCAN's least direct gap by 0.27 eV, to 0.16 eV, which the shift makes 0.55 eV. It narrows r²SCAN's band gap by 0.27 eV, and the same change turns the 0.82 eV in HSE06 into 0.55 eV.", "Direct absorption that is under 1 per μm, but can still matter in a thick piece, begins at the least direct gap of 0.55 eV.", "Up to 8 eV, the mean ε₂, smoothed by 0.1 eV, has peaks of 4.0 at 4.7 eV and 6.6 at 7.2 eV.", "Light of 589 nm lies above the direct gap, so the index there is the real part of a complex one, which we haven't tested and which can change fast with the wavelength. The index rises by 0.0257 from 656 to 486 nm, for an Abbe number of 50.2, which doesn't count, since the crystal absorbs at or near those wavelengths.", "Sunlight (AM1.5G) offers 64.9 mA/cm² above the band gap of 0.55 eV, of which a film 500 nm thick on a mirror, with no reflection at its front, absorbs 49.9. With only the radiative loss of a perfect absorber with that gap, a film's efficiency would be 12.8%. That is as uncertain as the absorption near the edge.", "Without the coupling, by the same functional and shift, absorption would reach 1 per μm at 1.25 eV, which is 0.43 eV above its band gap of 0.82 eV; at 589 nm the absorption would be 4.3 per μm and the index 2.28; a film's efficiency would be 18.5%.", "The shift exceeds the unshifted direct gap with the coupling, so the strength of the absorption near the edge is uncertain."]}, "run_times": {"this_property": ["r²SCAN single point, 2 runs (10 atoms): 17 s (5×5×5 k-mesh) and 22 s (3×3×3 k-mesh) on 4 vCPUs (Intel Xeon).", "r²SCAN single point with band energies, 2 runs (10 atoms, 4×4×4 k-mesh): 15 s (bands at 2 k-points) and 29 s (bands at 32 k-points) on 4 vCPUs (Intel Xeon).", "HSE06 single point with band energies (10 atoms, 3×3×3 k-mesh, bands at 3 k-points): 20 s on 32 vCPUs (Intel Xeon).", "HSE06 single point (10 atoms, 3×3×3 k-mesh): 18 s on 16 vCPUs (Intel Xeon).", "r²SCAN+SOC single point with band energies (10 atoms, 4×4×4 k-mesh, with a search for the band edges over many further k-points): 45 s on 16 vCPUs (AMD EPYC).", "r²SCAN+SOC ground state and band symmetries (10 atoms, 4×4×4 k-mesh): 98 s on 16 vCPUs (Intel Xeon).", "r²SCAN+SOC single point with independent-particle optics (10 atoms, 5×5×5 k-mesh, 20×20×20 k-mesh for the optics, 132 empty bands): 50 min on 32 vCPUs (Intel Xeon).", "r²SCAN single point with independent-particle optics (10 atoms, 5×5×5 k-mesh, 20×20×20 k-mesh for the optics, 66 empty bands): 79 s on 16 vCPUs (AMD EPYC).", "r²SCAN single point with independent-particle optics (10 atoms, 5×5×5 k-mesh, 66 empty bands, k·p interpolation between the k-points): 7.7 min on 4 vCPUs (Intel Xeon).", "Together these used 28 vCPU-hours."]}}